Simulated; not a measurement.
{"formula": "MgAg6Zn5", "space_group": "Immm", "property": "plasma frequency and Fermi velocity", "method": {"name": "r²SCAN", "program": "The DFT code and BoltzTraP2 26.3.1", "known_error": "In our tests on 28 metals, its plasma frequencies missed the measured ones by 13% in the median and were mostly too high, most of all in the magnets Fe and FeSn, at 1.7 and 2.6 times the measured."}, "notes": ["BoltzTraP2 interpolated the bands from 9786 irreducible k-points. The sums over the Fermi surface are at 300 K, without spin–orbit coupling. The plasma frequency is Drude's, unscreened. All electrons are taken to have one mean free path λ, which isn't calculated. Correlations that make electrons heavier are left out."], "values": {"plasma_frequency_eV": 8.22, "rms_fermi_velocity_1e5_m_per_s": 13.1, "resistivity_times_mean_free_path_1e-16_ohm_m2": 9.86, "lowest_plasma_frequency_eV": 7.83, "highest_plasma_frequency_eV": 8.55, "resistivity_times_mean_free_path_along_best_axis_1e-16_ohm_m2": 9.24, "resistivity_times_mean_free_path_along_worst_axis_1e-16_ohm_m2": 10.6}, "structure": {"cell": {"a": 4.441, "b": 6.449, "c": 13.283}, "sites": [["Mg", "2a", 0, 0, 0], ["Ag", "4h", 0, 0.2379, 0.5], ["Ag", "8l", 0, 0.2561, 0.171], ["Zn", "2d", 0.5, 0, 0.5], ["Zn", "4i", 0, 0, 0.3323], ["Zn", "4j", 0.5, 0, 0.1603]], "relaxed_in": "r²SCAN", "starting_structure": "a calculated one from the Alexandria database"}, "ground_state": {"method": "r²SCAN", "program": "dft", "energy_above_hull_meV_per_atom": 15, "magnetic_order": "none"}, "notes_on_the_results": {"notes": ["The plasma frequency is 8.55 eV along a, 8.27 along b and 7.83 along c, with a root mean square of 8.22. On their own k-mesh, these sums have 0.24 states per eV and atom at the Fermi level.", "The resistivity times λ is 9.24 × 10⁻¹⁶ Ω m² along a, 9.81 along b and 10.6 along c, with a harmonic mean of 9.86."]}, "run_times": {"this_property": ["r²SCAN single point with band energies, 25 runs (12 atoms, 243 k-points): from 11 s (bands at 77 k-points) to 31 s (bands at 890 k-points) on 16 vCPUs (AMD EPYC), summing to 10 min.", "BoltzTraP2, band interpolation and Boltzmann transport, 4 runs (12 atoms, 7 bands): from 13 s (188 irreducible k-points) to 20 s (1,178 irreducible k-points) on 4 vCPUs (AMD EPYC), summing to 64 s.", "BoltzTraP2, band interpolation and Boltzmann transport, 2 runs (12 atoms, 7 bands): 45 s (3,306 irreducible k-points) and 6.3 min (9,786 irreducible k-points) on 32 vCPUs (AMD EPYC).", "Together these used 6.5 vCPU-hours."]}}